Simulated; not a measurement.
{"formula": "BaH2S8", "space_group": "P-1", "property": "electric field gradients and quadrupole couplings", "method": {"name": "r²SCAN+rVV10", "program": "dft", "known_error": "In our tests on 74 crystals, 83 quadrupole couplings of various elements lay typically 10% from the measured ones, and within 25% four times in five, though small ones can be far off."}, "notes": ["The gradients are for atoms at rest. Vzz is the tensor's principal value of largest size. A coupling is the size of eQVzz/h, for the isotope's tabulated quadrupole moment Q (Stone, IAEA, INDC(NDS)-0833, 2021). A site's number counts its element's sites in the structure's order.", "Our tests had no ²H.", "The remaining notes are on the crystal's structure and ground state.", "The gap in r²SCAN+rVV10 is typically 20 to 30% too narrow, by our tests."], "structure": {"cell": {"a": 4.609, "b": 5.242, "c": 10.997, "alpha": 84.07, "beta": 80.76, "gamma": 74.1}, "sites": [["Ba", "1a", 0, 0, 0], ["H", "2i", 0.061, 0.9076, 0.6952], ["S", "2i", 0.163, 0.1583, 0.3506], ["S", "2i", 0.2424, 0.3253, 0.7429], ["S", "2i", 0.3988, 0.7729, 0.3963], ["S", "2i", 0.3969, 0.4011, 0.8985]], "relaxed_in": "r²SCAN+rVV10", "starting_structure": "a calculated one from the Alexandria database"}, "values": {"sites": {"Ba": {"Vzz_1e21_V_per_m2": 11.4, "asymmetry": 0.56, "isotope": "137Ba", "quadrupole_coupling_size_MHz": 65.1, "highest_NQR_line_MHz": 34.2}, "H": {"Vzz_1e21_V_per_m2": 2.0, "asymmetry": 0.14, "isotope": "2H", "quadrupole_coupling_size_MHz": 0.138, "highest_NQR_line_MHz": 0.109}, "S1": {"Vzz_1e21_V_per_m2": -23.9, "asymmetry": 0.75, "Vzz_axis": "at 89° to the line to its nearest atom, an H", "isotope": "33S", "quadrupole_coupling_size_MHz": 40.1, "highest_NQR_line_MHz": 21.9}, "S2": {"Vzz_1e21_V_per_m2": -25.0, "asymmetry": 0.61, "Vzz_axis": "at 89° to its shortest bond (to S)", "isotope": "33S", "quadrupole_coupling_size_MHz": 42.0, "highest_NQR_line_MHz": 22.3}, "S3": {"Vzz_1e21_V_per_m2": -28.1, "asymmetry": 0.53, "Vzz_axis": "at 87° to its shortest bond (to S)", "isotope": "33S", "quadrupole_coupling_size_MHz": 47.2, "highest_NQR_line_MHz": 24.7}, "S4": {"Vzz_1e21_V_per_m2": 25.7, "asymmetry": 0.12, "Vzz_axis": "towards a neighbouring S", "isotope": "33S", "quadrupole_coupling_size_MHz": 43.2, "highest_NQR_line_MHz": 21.6}}}, "ground_state": {"method": "r²SCAN+rVV10", "program": "dft", "energy_above_hull_meV_per_atom": 76, "magnetic_order": "none"}, "notes_on_the_results": {"notes": ["By Löwdin's projections, S2's p orbital along the axis of Vzz holds 1.81 electrons, and the two across it 1.15 each on average; S3's p orbital along the axis of Vzz holds 1.86 electrons, and the two across it 1.13 each on average; S4's p orbital along the axis of Vzz holds 1.04 electrons, and the two across it 1.74 each on average. These counts move charge from anions to cations, so they compare only between sites with like neighbours, and to about 0.03 electron. In our tests such counts followed large changes of a gradient, but not always those of about 10%."]}, "run_times": {"this_property": ["r²SCAN+rVV10 single point with electric field gradients (11 atoms, 160 k-points): 5 s on 16 vCPUs (AMD EPYC).", "r²SCAN+rVV10 single point (11 atoms, 160 k-points): 7 s on 16 vCPUs (AMD EPYC).", "Together these used 3.2 vCPU-minutes."]}}